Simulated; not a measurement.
{"step": "cyclo[CH(SiI3)CHCHCHCH]* → cyclo[CH(SiI2)CHCHCHCH]* + I*", "face": "IrSi(011)", "about": "Part of a network of reactions for the thermal atomic layer deposition of IrSi on itself. The slab was cut from the crystal at rev-vdW-DF2's lattice (a = 5.556, b = 3.295, c = 6.265 Å), and is 7.4 Å thick, with its lowest 50% of atoms held and Si outermost. In rev-vdW-DF2 it had the lowest surface energy, by only 1 to 3%, of 38 endings of 9 low-index faces that aren't polar, each in its smallest cell, at chemical potentials midway between those of the film's equilibria with its two neighbouring solids. In rev-vdW-DF2's tests of this slab with Cl, CO and an adatom, a finer k-mesh than the energies' moved an energy of adsorption by up to 0.03 eV (1.6%), and more held layers by 0.07 eV (4.1%), where the percentages are of those energies' mean size.", "method": "Plane-wave PAW DFT in our DFT code. rev-vdW-DF2 made the structures and vibrations, from starts that learned potentials proposed, and r²SCAN+rVV10, optB88-vdW and RPBE are single points on those structures. optB88-vdW is close kin to rev-vdW-DF2, so their agreement shows little, and RPBE has no dispersion, so it binds large fragments too weakly. A star marks what is adsorbed. Each fragment is alone in its cell on a clean face, where a film that grows is crowded and rough. Energies are electronic, with no zero-point energy unless they say so. The slab is Ir48Si48, with its lowest 48 atoms held, in a cell of 1.57 nm² by 27.5 Å, with a dipole correction. Its k-mesh is 2×2 shifted for structures and 2×2 shifted for energies, which are extrapolated from a Gaussian smearing of 0.2 eV. Each energy had a search for lower electronic states. rev-vdW-DF2's also tested for a magnet, and the other methods have spin only where it found one. Wavenumbers are with the slab held still, so by the reduced mass the stretch of a bond to one of its atoms is too low, by up to about half where that atom is much the lighter. Reactants and products are each at their lowest found, and apart, from runs that aren't among those timed here. For a metal complex that any cycle doses, a whole silane, H2, O2, O3 and N2O, that is only among the forms in which it lands from the gas. Free molecules and solids were relaxed in rev-vdW-DF2 too, in cells and meshes of their own, and each method has one cutoff for them and the slab. Atoms count as bonded within 1.22 times the sum of their covalent radii plus 0.1 Å, and hollows of different stacking aren't told apart.", "search": "The learned potential PET-MAD began 18 scans and 40 guesses with the bonds half made, and refined the lowest, which it also tried at 24 other places. Another learned potential climbed from 32 copies of the lowest tops. DFT tried 4 of the lowest paths, and a lower one may exist. Moves between sites and conformers are taken to be faster than the step. One calculator jumped between all these structures, which is the likely cause of any warning on its trajectory's energy.", "known_errors": ["Against 15 barriers of small molecules on Ru, Rh, Ir and NiAl, derived from measurements (three are those of functionals that match molecular beams, one of them RPBE), the mean absolute error was 0.41 eV (46% of the mean size) in rev-vdW-DF2, 0.50 (55%) in r²SCAN+rVV10, 0.35 (39%) in optB88-vdW and 0.16 (18%) in RPBE. On average rev-vdW-DF2 put the 7 from the gas 0.56 eV (77%) too low, the 5 splittings on the surface 0.29 eV (31%) too low and the 3 recombinations 0.28 eV (22%) too high. In rev-vdW-DF2, 29 differences between them of over 0.2 eV (0.87 on average) were 58% off, and 86% had the right sign. So rev-vdW-DF2 missed our pass mark (0.2 eV and 25%, with differences under 50% off and 85% right in sign). RPBE met it. Trends between faces are barely tested. No measured case had a halogen, a precursor or a large ligand, or was on Mo or a silicide.", "A random 162 steps were searched again on PET-MAD alone, about three times as hard and from another seed. In rev-vdW-DF2 its top was over 0.1 eV lower (about 14% of a typical barrier) in 24, and that much higher in 11. Only 10 of the lower ones were converged saddles that lead to the products, and those were at most 0.5 eV lower.", "As a test of the program alone, VASP made r²SCAN+rVV10 single points on the same structures for 1099 steps of smaller fragments without spin. Its barriers differed from our DFT code's by a mean 0.004 eV (0.6% of their mean size), and by at most 0.03."], "outcome": "The top is a saddle that was converged on DFT's forces, with a negative curvature along its mode. DFT relaxations from its two sides gave the structures before and after it. Those could stop at 0.05 eV/Å, so either may be a shelf and no true minimum.", "top_above_the_reactants_eV": {"rev-vdW-DF2": 0.62, "r²SCAN+rVV10": 0.94, "optB88-vdW": 0.46, "RPBE": 1.05, "range": "0.59 eV, 77% of their mean size (0.48 eV without RPBE)"}, "top_above_the_free_molecule_eV": {"rev-vdW-DF2": -1.34, "r²SCAN+rVV10": -1.41, "optB88-vdW": -1.43, "RPBE": 0.55, "range": "1.98 eV, 167% of their mean size (0.09 eV without RPBE)", "signs": "differ, but only by RPBE's"}, "reaction_energy_eV": {"rev-vdW-DF2": -2.18, "r²SCAN+rVV10": -2.32, "optB88-vdW": -2.04, "RPBE": -1.28, "range": "1.04 eV, 53% of their mean size (0.28 eV without RPBE)", "signs": "agree"}, "rates": {"about": "By transition-state theory, at kT/h over the highest in free energy of the top and the two sides, with no tunnelling, diffusion or count of equivalent paths. Where two fragments meet, a constant is per site, and is to be multiplied by both coverages. The adsorbate's atoms vibrate harmonically on a rigid slab, with imaginary modes and those under 50 cm⁻¹ raised to that, which understates the entropy of what is loosely bound.", "°C": [200, 300, 400], "forward": {"rev-vdW-DF2_zero_point_change_to_the_top_eV": -0.06, "rev-vdW-DF2_prefactor_over_the_top_at_300_°C_per_s": "1.2e+13", "log10_rate_constant_per_s": {"rev-vdW-DF2": [7.0, 8.1, 8.9], "r²SCAN+rVV10": [3.6, 5.3, 6.5], "optB88-vdW": [8.7, 9.5, 10.1], "RPBE": [2.5, 4.4, 5.7], "range": [6.2, 5.1, 4.4], "range_without_RPBE": [5.1, 4.2, 3.6]}}, "backward": {"rev-vdW-DF2_zero_point_change_to_the_top_eV": -0.05, "rev-vdW-DF2_prefactor_over_the_top_at_300_°C_per_s": "1.3e+13", "log10_rate_constant_per_s": {"rev-vdW-DF2": [-16.2, -11.1, -7.4], "r²SCAN+rVV10": [-21.2, -15.1, -10.9], "optB88-vdW": [-13.1, -8.5, -5.3], "RPBE": [-11.2, -6.9, -3.9], "range": [10.0, 8.2, 7.0], "range_without_RPBE": [8.1, 6.6, 5.6]}}, "from_the_gas": {"about": "Of an ideal gas that is trapped at every collision, and then either leaves or takes this step, on 15 sites a nm².", "collisions_per_site_and_s_at_10_Pa": [3700.0, 3400.0, 3100.0], "log10_chance_per_collision": {"rev-vdW-DF2": [0.0, 0.0, 0.0], "r²SCAN+rVV10": [0.0, 0.0, 0.0], "optB88-vdW": [0.0, 0.0, 0.0], "RPBE": [-13.2, -12.1, -11.3], "range": [13.2, 12.1, 11.3], "range_without_RPBE": [0.0, 0.0, 0.0]}}}, "in_rev-vdW-DF2": {"apart": {"cyclo[CH(SiI3)CHCHCHCH]*": "C to 1 Si (×2); C to 1 Ir", "I*": "I to 1 Si", "cyclo[CH(SiI2)CHCHCHCH]*": "Si to 2 Ir; I to 1 Ir; C to 1 Si (×2); C to 1 Ir (×2)"}, "along_the_path": {"before": {"eV_against_the_top_on_the_structures_mesh": -0.59, "parting_I1–Si2_Å": 2.48, "bonded": "C to 1 Si (×2)"}, "top": {"eV_against_the_top_on_the_structures_mesh": 0.0, "parting_I1–Si2_Å": 3.11, "bonded": "I to 1 Si (×2); C to 1 Si (×2)"}, "after": {"eV_against_the_top_on_the_structures_mesh": -0.18, "parting_I1–Si2_Å": 4.43, "bonded": "I to 1 Si (×2); C to 1 Si (×2)"}}, "at_the_top": {"bonds_to_the_slab_Å": {"I1–Si(s)": [2.67], "I3–Si(s)": [2.72], "C7–Si(s)": [1.97], "C13–Si(s)": [1.97]}, "own_bonds_Å": {"I1–Si2": 3.11, "Si2–I3": 2.73, "Si2–I4": 2.54, "Si2–C5": 1.96, "C5–C7": 1.55, "C7–C9": 1.49, "C9–C11": 1.35, "C5–C13": 1.55, "C11–C13": 1.5}, "bader_charge_e": -1.47, "bader_charges_e": {"I1": -0.3, "Si2": 1.16, "I3": -0.3, "I4": -0.42, "C5": -0.6, "C7": -0.55, "C9": -0.04, "C11": -0.05, "C13": -0.56}, "work_function_eV": {"clean": 4.95, "with_it": 5.1}, "largest_move_of_a_slab_atom_Å": 0.24, "wavenumbers_cm-1": "28i 16 23 29 46 63 68 78 91 106 130 180 186 243 268 314 349 476 633 655 724 744 768 843 887 909 964 989 1009 1050 1075 1094 1154 1200 1225 1316 1534 2647 2944 2965 3092 3112", "structure_Å": "I1 0.00 0.00 2.40; Si2 2.82 0.60 3.57; I3 2.57 3.10 2.49; I4 4.43 1.18 5.44; C5 3.84 -0.27 2.13; H6 3.34 0.24 1.27; C7 5.38 -0.07 2.10; H8 5.76 0.77 2.69; C9 5.90 -1.41 2.52; H10 6.95 -1.59 2.75; C11 4.94 -2.36 2.52; H12 5.09 -3.41 2.74; C13 3.61 -1.80 2.09; H14 2.75 -2.17 2.66; Si(s) -1.28 0.62 0.14; Si(s) 1.28 3.16 0.09; Si(s) 5.87 0.19 0.21; Si(s) 3.44 -2.34 0.20"}}, "notes": ["cyclo[CH(SiI3)CHCHCHCH]* is taken as it lands from the gas, with no full bond from its Si to the slab. A form with one may be much lower, and may be the one in which it lands on another face."], "run_times": ["a search for a fragment's poses with the learned potential PET-MAD (110 atoms): 762 s on 16 vCPUs (AMD EPYC).", "a search for a step's saddles with the learned potential PET-MAD (110 atoms): 1,995 s on 16 vCPUs (Intel Xeon).", "rev-vdW-DF2 search for a saddle and its ends in our DFT code, with the learned potential PET-MAD choosing the steps, 2 runs (110 atoms): 611 to 1,373 s each on 16 vCPUs (AMD EPYC).", "rev-vdW-DF2 relaxation of a slab in our DFT code (96 atoms): 55 s on 16 vCPUs (AMD EPYC).", "rev-vdW-DF2 single point on a slab in our DFT code, with a search for lower electronic states, 3 runs (96 to 110 atoms): 26 to 297 s each on 16 vCPUs (AMD EPYC).", "r²SCAN+rVV10 single point on a slab in our DFT code, with a search for lower electronic states, 2 runs (96 to 110 atoms): 161 to 165 s each on 16 vCPUs (AMD EPYC).", "optB88-vdW single point on a slab in our DFT code, with a search for lower electronic states, 2 runs (96 to 110 atoms): 31 to 50 s each on 16 vCPUs (AMD EPYC).", "RPBE single point on a slab in our DFT code, with a search for lower electronic states, 2 runs (96 to 110 atoms): 26 to 32 s each on 16 vCPUs (AMD EPYC).", "searches for saddles and their ends with a learned potential, and not DFT (110 atoms): 30 s on one shared H100.", "rev-vdW-DF2 force constants of an adsorbate by finite differences in our DFT code, 3 runs (110 atoms): 790 to 2,329 s each on 16 vCPUs (AMD EPYC, Intel Xeon)."]}